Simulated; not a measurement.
{"formula": "Zr2Mo4C3As3", "space_group": "C2/c", "property": "plasma frequency and Fermi velocity", "method": {"name": "r²SCAN", "program": "The DFT code and BoltzTraP2 26.3.1", "known_error": "In our tests on 28 metals, its plasma frequencies missed the measured ones by 13% in the median and were mostly too high, most of all in the magnets Fe and FeSn, at 1.7 and 2.6 times the measured."}, "notes": ["BoltzTraP2 interpolated the bands from 11750 irreducible k-points. The sums over the Fermi surface are at 300 K, without spin–orbit coupling. The plasma frequency is Drude's, unscreened. All electrons are taken to have one mean free path λ, which isn't calculated. Correlations that make electrons heavier are left out."], "values": {"plasma_frequency_eV": 2.55, "rms_fermi_velocity_1e5_m_per_s": 2.86, "resistivity_times_mean_free_path_1e-16_ohm_m2": 23.1, "lowest_plasma_frequency_eV": 2.16, "highest_plasma_frequency_eV": 2.97, "resistivity_times_mean_free_path_along_best_axis_1e-16_ohm_m2": 18.4, "resistivity_times_mean_free_path_along_worst_axis_1e-16_ohm_m2": 29.3}, "structure": {"cell": {"a": 9.918, "b": 5.756, "c": 12.422, "beta": 105.26}, "sites": [["Zr", "8f", 0.0487, 0.0828, 0.8944], ["Mo", "8f", 0.1126, 0.4198, 0.0855], ["Mo", "8f", 0.2198, 0.4169, 0.4151], ["C", "4c", 0.25, 0.25, 0], ["C", "8f", 0.0829, 0.2498, 0.5002], ["As", "4e", 0, 0.555, 0.25], ["As", "8f", 0.1811, 0.0996, 0.2486]], "relaxed_in": "r²SCAN", "starting_structure": "a calculated one from the Open Quantum Materials Database"}, "ground_state": {"method": "r²SCAN", "program": "dft", "energy_above_hull_meV_per_atom": 80, "magnetic_order": "none"}, "notes_on_the_results": {"notes": ["The plasma frequency is 2.97 eV at 2° from the normal to the ab plane, 2.46 at 2° from a and 2.16 along b, with a root mean square of 2.55. On their own k-mesh, these sums have 0.43 states per eV and atom at the Fermi level.", "The resistivity times λ is 18.4 × 10⁻¹⁶ Ω m² at 3° from c, 24.3 at 3° from the normal to the bc plane and 29.3 along b, with a harmonic mean of 23.1."]}, "run_times": {"this_property": ["r²SCAN single point with band energies, 28 runs (24 atoms, 144 k-points): from 37 s (bands at 72 k-points) to 2.7 min (bands at 904 k-points) on 16 vCPUs, summing to 50 min.", "BoltzTraP2, band interpolation and Boltzmann transport, 4 runs (24 atoms, 10 bands): from 3 s (72 irreducible k-points) to 13 s (1,392 irreducible k-points) on 4 vCPUs (AMD EPYC), summing to 24 s.", "BoltzTraP2, band interpolation and Boltzmann transport, 2 runs (24 atoms, 10 bands): 39 s (3,944 irreducible k-points) and 7.2 min (11,750 irreducible k-points) on 32 vCPUs.", "Together these used 17 vCPU-hours."]}}